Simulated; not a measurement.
{"formula": "LaTaGe3", "space_group": "P6_3/mmc", "property": "Bader charges", "method": {"name": "r²SCAN, with Bader's analysis of the density", "program": "our DFT code", "known_error": "In our tests on over 100 crystals, our DFT code's and VASP's mean charges of an element differed by 0.01 e in the median, and by about 0.3 e at most, in perchlorates, where our DFT code's match a calculation with all the electrons."}, "notes": ["A Bader charge is not an oxidation state: in a salt it's usually smaller, and in an alloy it also counts how the atoms share the space.", "Our own script averages the atoms' charges, and gives any maximum of the density on a bond between two like atoms of a non-metal or metalloid to those atoms.", "Electrons between the atoms, as in an electride, count as an atom's unless the density has a maximum there.", "The values leave out spin–orbit coupling."], "structure": {"cell": {"a": 6.38, "c": 5.864}, "sites": [["La", "2c", "1/3", "2/3", 0.25], ["Ta", "2a", 0, 0, 0], ["Ge", "6h", 0.8001, 0.6002, 0.25]], "relaxed_in": "r²SCAN", "starting_structure": "a calculated one from the Alexandria database"}, "values": {"mean_charges_e": {"La": 1.55, "Ta": 0.88, "Ge": -0.81}, "mean_basin_volumes_Å3": {"La": 21.5, "Ta": 16.4, "Ge": 21.8}}, "ground_state": {"method": "r²SCAN", "program": "our DFT code", "energy_above_hull_meV_per_atom": 0, "magnetic_order": "none"}, "run_times": {"this_property": ["Our DFT code, r²SCAN single point with Bader charges (10 atoms, 576 k-points): 50 s on 4 vCPUs (AMD EPYC)."]}}